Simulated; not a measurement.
{"formula": "EuDy2S4", "space_group": "Pnma", "property": "magnetic ground state among collinear orders", "method": {"name": "r²SCAN", "program": "our DFT code", "known_error": "On compounds whose moments are Eu's in our tests, it told rightly whether a magnet has a net moment or is an antiferromagnet in 40 of 65, gave a net moment to 25 of the 51 antiferromagnets, and gave moments to all 6 that have no magnetic order. Its competing phases and elements may have used one too. Put on one zero, their energies agreed within 0.13 meV per atom in nine of ten, but about one magnetic run in fifty ended in another state."}, "notes": ["The moments are spins alone, and a site's is that within a sphere whose radius is about 0.4 of its atom's shortest bond.", "Dy is calculated as trivalent, with its 4f electrons held in the core, so their moment and levels are left out. Its PAW file is pslibrary's, regenerated with an added f projector that was set by agreement with VASP.", "r²SCAN can make the volume of a compound of divalent Eu 5% too small.", "r²SCAN puts europium's filled 4f states too high, so the real gap may be much wider than r²SCAN's."], "caution": "Some of these results are doubtful; see the notes after them.", "values": {"magnetic_order_without_the_4f_moments_of_Dy": "antiferromagnetic", "kind_of_order_is_decided_in_this_method": false, "net_moment_without_the_4f_moments_of_Dy_μB_per_formula_unit": 0.0, "site_moments_without_the_4f_moments_of_Dy_μB": {"Eu": [6.84, -6.84]}, "list_of_orders": [{"order": "the ground state's order (spins opposed in all of the Eu–Eu pairs at 6.45 Å and none at 7.40 Å)", "energy_meV_per_magnetic_atom": -0.8}, {"order": "spins opposed in all of the Eu–Eu pairs at 6.45 Å and half at 7.40 Å", "energy_meV_per_magnetic_atom": -0.6}, {"order": "spins opposed in half of the Eu–Eu pairs at 6.45 Å and none at 7.40 Å", "energy_meV_per_magnetic_atom": -0.4}, {"order": "spins opposed in all of the Eu–Eu pairs at 6.45 Å and all at 7.40 Å", "energy_meV_per_magnetic_atom": -0.4}, {"order": "parallel spins", "energy_meV_per_magnetic_atom": 0}]}, "structure": {"cell": {"a": 11.885, "b": 3.965, "c": 14.248}, "sites": [["Eu", "4c", 0.2432, 0.25, 0.1617], ["Dy", "4c", 0.0693, 0.25, 0.3896], ["Dy", "4c", 0.0813, 0.25, 0.8994], ["S", "4c", 0.0869, 0.25, 0.5797], ["S", "4c", 0.2919, 0.25, 0.8212], ["S", "4c", 0.3673, 0.25, 0.5281], ["S", "4c", 0.478, 0.25, 0.2843]], "relaxed_in": "r²SCAN", "starting_structure": "a calculated one from the Materials Project"}, "ground_state": {"method": "r²SCAN", "program": "our DFT code", "energy_above_hull_meV_per_atom": 0}, "notes_on_the_results": {"notes": ["By their coarse meshes of k-points, the list's energies can be several meV off.", "Learned potentials relaxed some other structures of this formula and put them higher, and DFT didn't calculate them, so one may still be lower.", "The magnetic order is undecided, since the lowest states are too close to rank with confidence. One of them has a net moment of 7.0 μB per formula unit, and the values are for another. Spins are parallel out to 3.96 Å, and opposed in all of the Eu–Eu pairs at 6.45 Å and in none at 7.40 Å. The spins form alternating (100) layers, 5.9 Å apart. The pairs that S bridges at over 140° are Eu–S–Eu at 6.45 Å (162°), all opposed.", "This is the lowest state found from 12 collinear starts. The list's distances and energies, per Eu, are from rougher runs with fewer k-points, on the structure relaxed from parallel spins. With the full k-points, and relaxed only where that promised a gain, this state lies 0.8 meV per Eu below parallel spins. Relaxing this order promised next to no gain, so its structure is the one to which the parallel start relaxed. The list leaves out further states, from −0.2 up."]}}